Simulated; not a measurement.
{"formula": "Ba2MgBi2", "space_group": "Cmc2_1", "property": "point defect", "of": {"defect": "Mg on Ba's site", "site": ["Ba", "4a", 0, 0.0325, 0]}, "method": {"name": "HSE06 supercell at one k-point, with the atoms held where r²SCAN+rVV10 left them after a search in PBEsol, and corrected for its size", "program": "VASP 6.6.1, with our DFT code for the band gap and the permittivities, and pydefect 0.10.1 for the correction"}, "notes": ["Charges from +2 to −2 were calculated, in a supercell of 50 atoms whose images lie 12.9 Å apart. There, at one mean-value k-point, away from Γ, VASP relaxed 18 defect structures with PBEsol, and then, with r²SCAN+rVV10, the best at each charge that the defect held. A relaxation stops, often at its first step in the second functional, once it is predicted to gain under 4 meV more in the first or 8 meV in the second, and that gain is counted. One that runs out of steps may have up to 50 meV left. The size correction (after Kumagai and Oba) uses a static permittivity of 16.1 to 16.4 by axis. Of two sites it is on the one that is lowest at a charge of 0, by 0.42 eV in PBEsol. Its other charges were started only there, and on another site its levels may differ.", "An electron that might trap itself beside it wasn't sought. Only the nearest neighbours are listed, so longer bonds may be left out.", "The remaining notes are on the crystal's structure and ground state.", "The ground state's two gaps alone don't show whether spin–orbit coupling has inverted the bands.", "Without spin–orbit coupling, the gap in r²SCAN+rVV10 of a compound of Pb, Bi or Po can be far wider than the real one, as it is in PbTe and Bi₂Te₃.", "With spin–orbit coupling a gap in r²SCAN+rVV10 is usually too narrow, unless the bands are inverted, so it needn't be nearer the real one than the gap without."], "caution": "Some of these results are doubtful; see the notes after them.", "values": {"host_band_gap_eV": 0.95, "stable_charges": [0], "transition_levels": []}, "structure": {"cell": {"a": 4.996, "b": 18.659, "c": 8.538}, "sites": [["Ba", "4a", 0, 0.0325, 0], ["Ba", "4a", 0, 0.205, 0.3254], ["Mg", "4a", 0, 0.4076, 0.148], ["Bi", "4a", 0, 0.1686, 0.7278], ["Bi", "4a", 0, 0.4372, 0.7929]], "relaxed_in": "r²SCAN+rVV10", "starting_structure": "a calculated one from the Open Quantum Materials Database"}, "ground_state": {"method": "r²SCAN+rVV10", "program": "our DFT code", "energy_above_hull_meV_per_atom": 0, "magnetic_order": "none"}, "notes_on_the_results": {"notes": ["VASP then ran HSE06 on one of the defect's structures and on the perfect cell, with the atoms held. Those are the states that were stable in r²SCAN or might become so, and the hybrid hasn't tested any other charge. The valence-band top is the perfect cell's highest level, moved by r²SCAN's step from its k-point to the true top, and the gap of 1.0 eV is HSE06's by our DFT code. These values leave out spin–orbit coupling, which narrows the ground state's gap by 0.42 eV.", "The defect is neutral at every Fermi level, with no level found in the gap. No positive state was found to be stable in the gap. No negative state was found to be stable in the gap.", "Counting from the valence-band top, the study from r²SCAN+rVV10's energies, in the same gap, has no level in the gap.", "At a charge of 0, it has 4 Bi at 3.02 to 3.68 Å and 4 Mg at 3.55 to 3.82 Å, where Ba had 5 Bi at 3.44 to 3.58 Å and 4 Mg at 3.64 to 4.06 Å (of which 1 Bi is now 3.82 Å away), and lies 0.4 Å off the site.", "Another form of this crystal is 3 meV per atom lower, so this one may be unstable to a distortion that this supercell can't hold."], "on_the_method": {"known_error": "This sort of defect wasn't checked systematically, but donors' levels deeper than 0.1 eV were 0.3 eV from measured ones on average, and anion vacancies' 0.5 eV."}}, "run_times": {"this_property": ["Our DFT code, r²SCAN single point, 2 runs (10 atoms): 17 s (24 k-points) and 34 s (144 k-points) on 4 vCPUs (AMD EPYC).", "Our DFT code, r²SCAN single point with band energies (10 atoms, 60 k-points, bands at 102 k-points): 25 s on 16 vCPUs (AMD EPYC).", "Our DFT code, r²SCAN single point with band energies (10 atoms, 60 k-points, bands at 11 k-points): 23 s on 4 vCPUs (AMD EPYC).", "Our DFT code, HSE06 single point with band energies (10 atoms, 48 k-points, bands at 2 k-points): 2.0 min on 32 vCPUs (AMD EPYC).", "Our DFT code, r²SCAN single point with band energies (10 atoms, 48 k-points, bands at 4 k-points): 14 s on 4 vCPUs (Intel Xeon).", "Our DFT code, r²SCAN DFPT Γ-point phonons, permittivity and Born charges with their ground state (10 atoms, 60 k-points, 540-point k-mesh for the density and further k-points of its own for the field's response): 3.2 min on 16 vCPUs (AMD EPYC).", "pydefect, finite-size charge corrections, 14 runs: 2 to 3 s each on 4 vCPUs (AMD EPYC), summing to 34 s.", "Its runs, timed or not, include those on the perfect crystal, and the semilocal search for the defect's structures."]}}